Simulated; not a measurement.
{"formula": "SrZn2", "space_group": "Imma", "property": "surface energy and work function", "of": {"face": "(1 1 0)", "terminations": ["half a plane of Sr, with Zn at 0.73 Å beneath it as cut", "half a plane of Sr, with Zn at 0.73 Å beneath it as cut"]}, "method": {"name": "r²SCAN on a slab", "program": "dft", "known_error": "In our r²SCAN tests, work functions were 0.2 eV too low on average and up to 0.7 (37 faces of 16 crystals), and five elements' mean surface energies within 21% of measurement; compounds' are untested."}, "notes": ["The surface stress is rough: in our test on one face of a metal, it went from 0.8 to 1.9 N/m with the mesh and the thickness.", "The cut leaves half of one plane on each side, and a face that ends in a whole plane can have very different values.", "The cut breaks 28.9 Sr–Zn (3.21 to 3.52 Å), 8.7 Zn–Zn (2.73 to 2.77 Å) and 2.9 Sr–Sr (3.81 Å) bonds per nm², for the two new faces together.", "The slab's two sides end in the same planes, but their atoms may lie differently, so its energy and stress are their means, and any pair of numbers has one for each.", "The slab is bare and stoichiometric. A learned potential (PET-OMat) chose its cut and starting positions, from which r²SCAN relaxed it, with its middle held. A reconstruction may have been missed, and no other thickness was tried."], "caution": "Some of these results are doubtful; see the notes after them.", "values": {"mean_surface_energy_J_per_m2": 0.87, "work_function_eV": [2.88, 2.82], "mean_tensile_surface_stress_averaged_over_directions_N_per_m": 0.3, "outer_atoms_move_out_from_slab_middle_A": [{"Sr": 0.04}, {"Sr": 0.06}]}, "structure": {"cell": {"a": 4.753, "b": 7.712, "c": 7.637}, "sites": [["Sr", "4e", 0, 0.25, 0.0548], ["Zn", "8h", 0, 0.0703, 0.6624]], "relaxed_in": "r²SCAN", "starting_structure": "a measured one from the Crystallography Open Database", "slab": {"atoms": 48, "thickness_A": 16.2, "surface_cell": {"a": 5.92, "b": 11.85, "gamma": 99.7}}}, "ground_state": {"method": "r²SCAN", "program": "dft", "energy_above_hull_meV_per_atom": 0, "magnetic_order": "none"}, "notes_on_the_results": {"notes": ["Relaxing moves Zn atoms by up to 1.2 Å, so the values are of a face that has rearranged, and may no longer end as it was cut.", "Another cut of this face gives 0.86 J/m², as the mean of its two sides.", "Another cut of this face gives 0.91 J/m²."]}, "run_times": {"this_property": ["The learned potential PET-OMat, first guess at the structure, which DFT may not use (6 atoms): 11 s on 4 vCPUs (AMD EPYC).", "The learned potential PET-OMat, screening and relaxations of candidate slabs, 3 runs (at most 112 atoms): from 31 s (1 face) to 3.2 min (12 faces) on 16 vCPUs, summing to 4.2 min.", "r²SCAN relaxation in a fixed cell, 7 runs (cell with vacuum): from 20 s (18 atoms, 64 k-points, 5 steps) to 5.7 min (48 atoms, 28 k-points, 11 steps) on 16 vCPUs (AMD EPYC), summing to 14 min.", "r²SCAN single point, 13 runs: from 15 s (6 atoms, 12×12×12 k-mesh) to 3.5 min (48 atoms, 50 k-points, cell with vacuum) on 16 vCPUs (AMD EPYC), summing to 14 min.", "Together these used 8.5 vCPU-hours.", "These runs were for 7 cuts of its faces together."]}}